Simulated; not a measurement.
{"reaction": "[ZnF(H₂O)₅]⁺ + F⁻ ⇌ [ZnF₂(H₂O)₄] + H₂O", "what": "Binding of F⁻, to give Zn(II) with 2 × fluoride, at a net charge of 0", "ligand": {"name": "fluoride", "as_a_neutral_molecule": "HF", "SMILES_without_its_movable_protons,_and_with_its_donors_numbered": "[F-:1]"}, "about": "An equilibrium in water at 25 °C and infinite dilution, of the sort that decides what wet etches, cleans and polishes dissolve and keep in solution. A complex here has one central atom, and is given in its lowest form found, with whatever number of bound waters that has. Ions and ligands are crossed to fill series, so many of these species would really precipitate, polymerise or react further, or form too slowly to be seen, and none of that is considered.", "series": ["Binding of F⁻, to give M(II) with 2 × fluoride, at a net charge of 0", "Binding of L, with a charge of −1, to give Zn(II) with 2 × L, at a net charge of 0", "Binding of F⁻, to give Zn(II) with n × fluoride, at a net charge of +2 − n"], "method": {"solvent": "There are two models of the water, both inside a continuum. The fuller one gives each solute 12 explicit outer waters, beyond any that are bound to its centre. The other has no outer waters. The continuum has no hydrogen bonds, and hydrates small or highly charged ions too weakly, so without outer waters a reaction that neutralises charge is often too favourable by many powers of ten.", "structures": "The learned potential OrbMol-v2, with a cheap continuum and corrections from DFT, searched the number of bound waters, the donors, the protons' places, the shape and the conformation. The lowest forms were then relaxed in B3LYP-D4 by PySCF, in C-PCM water with SMD's radii, with def2-SVP on H to F, def2-TZVP on heavier atoms (less the main groups' f functions), and diffuse functions on N, chalcogens and halogens. They were ranked by their free energy in ωB97M-V, the main method, less 8 kJ/mol for each bound water, which is our estimate of its gain from outer waters. The lowest was given outer waters, as were any close second and any likely form with one or two more bound waters, which may last only among outer ones. The lowest of those was then taken, by that method and the potential's vibrations, or by DFT's own where those were in doubt. It's used in every method. The model with no outer waters uses the form from which that cluster was begun, which needn't be its own lowest. Except under its clusters, a species is described below as it is with no outer waters.", "outer_waters": "The learned potential searched about 250 arrangements of the outer waters on that form, and B3LYP-D4 relaxed the whole of the likeliest cluster in which the solute keeps its protons and ligands. Its vibrations are from one-sided differences of DFT's forces, less the potential's estimate of their anharmonic error. A solute X has the chemical potential of X(H₂O)₁₂, less that of (H₂O)₁₂ at a twelfth of the liquid's concentration. One minimum so stands for the liquid's many arrangements. Bound waters may come off as it relaxes, which leaves more than 12 outer ones, and those further ones are subtracted at water's own chemical potential. The solute's conformation isn't searched again among the waters, so it may keep an inner hydrogen bond that they would really open. A free ligand, or an ion with only water's ligands, usually has the mean of two or three independent searches. Any CCSD(T) value with outer waters is ωB97M-V's, plus what CCSD(T) changes in the reaction without them, in which each proton is for this counted as H₃O⁺ less H₂O. There is none if a species has another form among the waters.", "free_energies": "All methods share the terms for nuclear motion: a rigid rotor with B3LYP-D4's unscaled harmonic vibrations, from differences of its forces, with Grimme's free-rotor entropy for modes under about 100 cm⁻¹. Small imaginary wavenumbers, which waters' nearly free turns often give, count as real. The terms include the spin's multiplicity and the symmetry number, which for a complex and its clusters is that of its donors on the nearest ideal polyhedron, halved if it's chiral and its ligand isn't. A linear complex has the whole molecule's, if that is larger. Other forms, conformers and orbital degeneracy aren't counted. Solutes are at 1 mol/L, and water is the pure liquid.", "energies": "Final energies are single points by PySCF, in the def2-TZVPD basis with density fitting, in SMD's continuum of water at 25 °C, with SMD18's radii for Br and I and at least 2 Å for each metal. Elements past Kr have def2's scalar-relativistic core potentials, and there is no other relativity, no spin–orbit coupling and no counterpoise correction. The second continuum is C-PCM, with 1.2 times the van der Waals radii (1.32 Å for H, and at least 2.4 Å for metals) and no surface tensions. The values in a vacuum are on the same structures. There most ions with two or more negative charges don't bind their last electrons, which only the basis holds in. CCSD(T) is a composite estimate of its basis limit in a vacuum, with ωB97M-V's solvation energy added: Hartree–Fock in quadruple zeta, MP2's correlation extrapolated from triple and quadruple zeta (both by PySCF), and Psi4's DLPNO-CCSD(T) less its local MP2 in triple zeta, with its normal cut-offs, but for a tight one on pairs and looser ones on triples. The bases are jun-cc-pV(n+d)Z for H, B to F and Al to Cl, cc-pwCVnZ for the d block, and aug-cc-pwCVnZ less its highest diffuse shell for the heavier p block, with core potentials from Cu on. The d block's outer cores and the heavier p block's d shells are correlated, and other cores are frozen. On 14 small reactions of ours, the local approximation was 0.014 eV (0.6% of their mean size) from canonical CCSD(T) on average, and at most 0.04 eV (3%), and bound every complex a little too weakly.", "water": "With outer waters, a water molecule's chemical potential is the step from (H₂O)₁₂ to (H₂O)₁₃, by the means of about 16 searches of each. Without them, it's that of one molecule in the continuum, at 55.34 mol/L.", "properties": "Charges, spins and Wiberg's bond orders are of ωB97M-V's orbitals in SMD, in intrinsic atomic orbitals that are built on the free atoms' Hartree–Fock orbitals. The frontier levels are that calculation's too, where the lowest empty one is often a diffuse state, and the dipole is about the centre of mass.", "tests": "Of 464 species that were searched again with twice the starts, 13 came out over 14 kJ/mol lower with outer waters, which is 2.5 powers of ten in a constant, and 13 as much higher. The largest fall was 25 kJ/mol. Of 925 searches of outer waters on ions that had several, 1 ended over 25 kJ/mol above their middle one, or the lower of two. Such a stray is left out, but wouldn't be noticed in a complex with a ligand, which nearly always has only one. In 189 reactions with no outer waters, ωB97M-V/def2-QZVPPD was 2.9 kJ/mol from the main method on average (4.2% of their free energies' mean size). In 189 reactions with no outer waters, ωB97M-V by Psi4 was 0.9 kJ/mol from the main method on average (1.3% of their free energies' mean size).", "runs": "The runs below include those on rival forms, whose warnings needn't apply to the forms that are used."}, "results": [{"model": "with 12 outer waters", "equation": "[ZnF(H₂O)₅]⁺ + F⁻ ⇌ [ZnF₂(H₂O)₄] + H₂O", "known_error": "Against 553 binding constants that were measured, or follow from measured constants, ωB97M-V's values with 12 outer waters were 2.5 powers of ten off on average (50% of their mean size), with a mean error of +1.8. The other methods' average misses were: PBE0-D3(BJ) 3.3, r²SCAN-D4 2.9, CCSD(T) 2.5 (on 131). Between like-charged cases that differ only in the ion or the ligand, the 2741 changes were off by 67% of their measured mean size, and 92% of the 1754 of a power of ten or more had the right sign. Within one oxidation state, the 2708 changes were off by 67% of their measured mean size, and 92% of the 1736 of a power of ten or more had the right sign. The check of ωB97M-V, whose marks were 2 powers of ten, 50% and 85%, was missed. For the 270 with a ligand that we class, like this one, as binding by one donor, the mean error was +0.3, with a standard deviation of 1.9. For the 47 with this case's charges, the mean error was +0.0, with a standard deviation of 2.1. For the 45 with this ion, the mean error was +2.7, with a standard deviation of 2.1. For the 44 with this ligand, the mean error was +0.1, with a standard deviation of 1.5.", "scatter": "Independent searches of one solute's outer waters scatter by about 6 kJ/mol, which here is a standard deviation of about 1.5 in the value.", "log₁₀ K of binding": {"ωB97M-V": 0.0, "PBE0-D3(BJ)": -0.8, "r²SCAN-D4": -0.1, "CCSD(T)": 1.3}, "agreement": "The 4 methods differ in sign, and span 2.1. They share the structures and the model of the water, whose errors aren't in that spread."}, {"model": "with no outer waters", "equation": "[ZnF(H₂O)₅]⁺ + F⁻ ⇌ [ZnF₂(H₂O)₄] + H₂O", "known_error": "Against 553 binding constants that were measured, or follow from measured constants, ωB97M-V's values with no outer waters were 9.3 powers of ten off on average (185% of their mean size), with a mean error of +9.3. The other methods' average misses were: PBE0-D3(BJ) 10.0, r²SCAN-D4 10.1, LC-ωPBE-D3(BJ) 10.4, CCSD(T) 9.1 (on 188). Between like-charged cases that differ only in the ion or the ligand, the 2741 changes were off by 121% of their measured mean size, and 93% of the 1754 of a power of ten or more had the right sign. Within one oxidation state, the 2708 changes were off by 120% of their measured mean size, and 93% of the 1736 of a power of ten or more had the right sign. The check of ωB97M-V, whose marks were 2 powers of ten, 50% and 85%, was missed. For the 270 with a ligand that we class, like this one, as binding by one donor, the mean error was +6.9, with a standard deviation of 5.1. For the 47 with this case's charges, the mean error was +7.4, with a standard deviation of 4.2. For the 45 with this ion, the mean error was +8.0, with a standard deviation of 5.3. For the 44 with this ligand, the mean error was +14.4, with a standard deviation of 3.7.", "log₁₀ K of binding": {"ωB97M-V": 11.4, "PBE0-D3(BJ)": 11.2, "r²SCAN-D4": 12.4, "LC-ωPBE-D3(BJ)": 10.6, "CCSD(T)": 12.7}, "agreement": "The 5 methods agree in sign, and span 2.1, or 18% of ωB97M-V's value. They share the structures and the model of the water, whose errors aren't in that spread.", "in_another_continuum": {"ωB97M-V in C-PCM": 12.7}}], "free_energy's_parts_kJ_per_mol": {"ωB97M-V energy in a vacuum": -612.0, "ωB97M-V SMD solvation": 550.5, "B3LYP-D4 nuclear motion, with spin and symmetry": -3.4, "total with no outer waters": -64.9, "ωB97M-V change to the model with outer waters": 64.9, "total with 12 outer waters": -0.1}, "species": [{"species": "[ZnF(H₂O)₅]⁺", "spin": "singlet", "coordination_number": 6, "shape": "octahedral", "opposite_each_other": ["F and H₂O", "H₂O and H₂O", "H₂O and H₂O"], "bonds_to_the_centre": [{"donor": "F", "B3LYP-D4_lengths_Å": [1.933], "ωB97M-V_bond_orders": [0.17]}, {"donor": "H₂O", "B3LYP-D4_lengths_Å": [2.156, 2.16, 2.164, 2.166, 2.179], "ωB97M-V_bond_orders": [0.1, 0.1, 0.1, 0.1, 0.1]}], "ωB97M-V_charges_e": {"Zn": 1.58, "F": -0.88, "H₂O, on average": 0.06}, "most_positive_proton": {"on": "O", "ωB97M-V_charge_e": 0.432, "B3LYP-D4_bond_length_Å": 0.971}, "ωB97M-V_levels_eV": {"highest filled": -11.36, "lowest empty": 0.461}, "ωB97M-V_dipole_D": 11.5, "ωB97M-V_SMD_solvation_energy_kJ_per_mol": -384.6, "CCSD_T1_diagnostic": 0.0109, "B3LYP-D4_zero_point_energy_kJ_per_mol": 321.1, "symmetry_number": 4, "searched": {"relaxations by the learned potential": 264, "constitutions ranked by DFT": 11, "forms that DFT began to relax": 9}, "other_forms": [{"form": "[ZnF(H₂O)₄]⁺", "spin": "singlet", "shape": "trigonal bipyramidal", "donors": {"F": 1, "H₂O": 4}, "free_energy_above_it_with_no_outer_waters_kJ_per_mol": {"ωB97M-V": 4.3, "PBE0-D3(BJ)": 0.7, "r²SCAN-D4": 7.3, "LC-ωPBE-D3(BJ)": -1.5}}, {"form": "[ZnF(H₂O)₃]⁺", "spin": "singlet", "shape": "tetrahedral", "donors": {"F": 1, "H₂O": 3}, "free_energy_above_it_with_no_outer_waters_kJ_per_mol": {"ωB97M-V": 14.9, "PBE0-D3(BJ)": 8.1, "r²SCAN-D4": 22.2, "LC-ωPBE-D3(BJ)": 3.4}}], "its_clusters_with_outer_waters": [{"hydrogen_bonds_given_to_the_outer_waters": 10, "hydrogen_bonds_taken_from_them": 6, "ωB97M-V_charge_on_them_e": 0.31, "B3LYP-D4_bonds_to_the_centre_Å": {"F": [2.073], "H₂O": [2.088, 2.133, 2.139, 2.169, 2.226]}, "ωB97M-V_chemical_potential_less_that_with_no_outer_waters_kJ_per_mol": -35.3}]}, {"species": "F⁻", "spin": "singlet", "ωB97M-V_most_negative_donor's_charge_e": -1.0, "ωB97M-V_levels_eV": {"highest filled": -10.196, "lowest empty": 3.901}, "ωB97M-V_dipole_D": 0.0, "ωB97M-V_SMD_solvation_energy_kJ_per_mol": -358.7, "CCSD_T1_diagnostic": 0.0207, "B3LYP-D4_zero_point_energy_kJ_per_mol": 0.0, "symmetry_number": 1, "its_clusters_with_outer_waters": [{"hydrogen_bonds_given_to_the_outer_waters": 0, "hydrogen_bonds_taken_from_them": 5, "ωB97M-V_charge_on_them_e": -0.36, "ωB97M-V_chemical_potential_less_that_with_no_outer_waters_kJ_per_mol": -73.5}, {"hydrogen_bonds_given_to_the_outer_waters": 0, "hydrogen_bonds_taken_from_them": 4, "ωB97M-V_charge_on_them_e": -0.35, "ωB97M-V_chemical_potential_less_that_with_no_outer_waters_kJ_per_mol": -68.4}, {"hydrogen_bonds_given_to_the_outer_waters": 0, "hydrogen_bonds_taken_from_them": 4, "ωB97M-V_charge_on_them_e": -0.33, "ωB97M-V_chemical_potential_less_that_with_no_outer_waters_kJ_per_mol": -70.5}]}, {"species": "[ZnF₂(H₂O)₄]", "spin": "singlet", "coordination_number": 6, "shape": "octahedral", "opposite_each_other": ["F and F", "H₂O and H₂O", "H₂O and H₂O"], "bonds_to_the_centre": [{"donor": "F", "B3LYP-D4_lengths_Å": [1.94, 1.942], "ωB97M-V_bond_orders": [0.16, 0.16]}, {"donor": "H₂O", "B3LYP-D4_lengths_Å": [2.219, 2.22, 2.232, 2.233], "ωB97M-V_bond_orders": [0.09, 0.09, 0.09, 0.09]}], "ωB97M-V_charges_e": {"Zn": 1.58, "F, on average": -0.89, "H₂O, on average": 0.05}, "most_positive_proton": {"on": "O", "ωB97M-V_charge_e": 0.426, "B3LYP-D4_bond_length_Å": 0.971}, "ωB97M-V_levels_eV": {"highest filled": -10.837, "lowest empty": 0.611}, "ωB97M-V_dipole_D": 5.42, "ωB97M-V_SMD_solvation_energy_kJ_per_mol": -162.0, "CCSD_T1_diagnostic": 0.0119, "B3LYP-D4_zero_point_energy_kJ_per_mol": 258.5, "symmetry_number": 8, "searched": {"relaxations by the learned potential": 264, "constitutions ranked by DFT": 15, "forms that DFT began to relax": 7}, "other_forms": [{"form": "[ZnF₂(H₂O)₃]", "spin": "singlet", "shape": "trigonal bipyramidal", "donors": {"F": 2, "H₂O": 3}, "free_energy_above_it_with_no_outer_waters_kJ_per_mol": {"ωB97M-V": -5.4, "PBE0-D3(BJ)": -9.6, "r²SCAN-D4": -2.1, "LC-ωPBE-D3(BJ)": -11.7}}, {"form": "[ZnF₂(H₂O)₂]", "spin": "singlet", "shape": "tetrahedral", "donors": {"F": 2, "H₂O": 2}, "free_energy_above_it_with_no_outer_waters_kJ_per_mol": {"ωB97M-V": -6.1, "PBE0-D3(BJ)": -14.0, "r²SCAN-D4": 0.7, "LC-ωPBE-D3(BJ)": -18.3}}], "B3LYP-D4_harmonic_wavenumbers_cm⁻¹": "62 75 78 81 84 96 109 120 124 130 134 137 140 182 212 237 238 360 381 383 384 398 457 470 482 490 505 1570 1570 1572 1575 3758 3759 3760 3761 3835 3836 3836 3836", "B3LYP-D4_atoms_Å": "Zn 0.000 0.000 0.000; F 1.657 0.974 -0.272; F -1.654 -0.977 0.272; O -0.555 1.401 1.631; O 1.030 -1.317 1.479; O 0.555 -1.382 -1.664; O -1.016 1.338 -1.449; H -1.053 0.964 2.340; H 0.227 1.776 2.067; H 1.977 -1.402 1.287; H 0.691 -2.226 1.474; H 1.518 -1.456 -1.762; H 0.248 -2.291 -1.520; H -0.405 1.683 -2.119; H -1.709 0.882 -1.954", "forms_compared_with_outer_waters": {"about": "Each is from its own search, and as DFT left it. Their free energies are by ωB97M-V and the learned potential's vibrations, and are unsure by about 10 kJ/mol. ", "forms": [{"form": "[ZnF₂(H₂O)₄]", "spin": "singlet", "shape": "octahedral", "donors": {"F": 2, "H₂O": 4}, "free_energy_kJ_per_mol": 0}, {"form": "[ZnF₂(H₂O)₃]", "spin": "singlet", "shape": "trigonal bipyramidal", "donors": {"F": 2, "H₂O": 3}, "free_energy_kJ_per_mol": 5}]}, "its_clusters_with_outer_waters": [{"hydrogen_bonds_given_to_the_outer_waters": 7, "hydrogen_bonds_taken_from_them": 7, "ωB97M-V_charge_on_them_e": -0.01, "B3LYP-D4_bonds_to_the_centre_Å": {"F": [2.073, 2.088], "H₂O": [2.096, 2.14, 2.151, 2.177]}, "ωB97M-V_chemical_potential_less_that_with_no_outer_waters_kJ_per_mol": -50.3}], "the_first_cluster's_B3LYP-D4_atoms_Å": "Zn 0.000 0.000 0.000; F 1.799 0.692 -0.762; F -1.852 -0.730 0.630; O -0.176 1.661 1.266; O 1.004 -1.204 1.472; O 0.031 -1.696 -1.306; O -1.033 1.221 -1.476; H -0.779 1.448 2.014; H 0.671 2.001 1.656; H 1.896 -1.521 1.169; H 0.444 -2.009 1.592; H 0.787 -1.725 -1.926; H -0.811 -1.780 -1.801; H -0.439 1.994 -1.659; H -1.157 0.775 -2.328; O 3.488 -1.897 0.589; H 3.338 -1.899 -0.380; H 3.827 -0.993 0.766; O 3.800 0.902 0.896; H 4.555 1.329 0.463; H 3.082 0.868 0.210; O 0.396 -0.310 4.082; H -0.510 -0.014 3.839; H 0.765 -0.608 3.223; O 2.144 2.668 2.245; H 2.833 2.074 1.868; H 2.091 2.458 3.211; O 1.746 1.922 4.836; H 1.271 1.078 4.610; H 2.530 1.647 5.335; O -2.004 0.522 2.967; H -2.869 0.921 3.213; H -2.144 -0.001 2.142; O 1.370 4.696 0.513; H 0.543 5.074 0.848; H 1.643 4.043 1.198; O -2.699 -1.576 -1.760; H -2.550 -1.273 -0.832; H -3.189 -2.408 -1.681; O 0.992 3.042 -1.720; H 1.062 3.667 -0.961; H 1.460 2.234 -1.407; O 2.651 -1.394 -2.110; H 3.167 -1.221 -2.911; H 2.433 -0.509 -1.724; O -4.436 1.654 3.667; H -4.689 1.447 4.581; H -4.419 2.623 3.634; O -1.046 -3.000 1.732; H -1.065 -3.713 1.076; H -1.496 -2.236 1.294"}], "run_times": ["a search by a learned potential (OrbMol-v2, with a cheap continuum), with single points by B3LYP-D4 in C-PCM water in PySCF, 3 runs (3 to 15 atoms): 18 to 131 s each on 8 vCPUs (AMD EPYC).", "relaxation of the likeliest forms by B3LYP-D4 in C-PCM water, in PySCF, 4 runs (14 to 17 atoms): 108 to 468 s each on 8 vCPUs (AMD EPYC, Intel Xeon).", "a search by a learned potential (OrbMol-v2, with a cheap continuum), with single points and forces by B3LYP-D4 in C-PCM water in PySCF, 2 runs (15 to 17 atoms): 136 to 191 s each on 8 vCPUs (AMD EPYC).", "relaxation of the likeliest forms by B3LYP-D4 in C-PCM water, in PySCF (3 atoms): 17 s on 4 vCPUs (AMD EPYC).", "vibrations by B3LYP-D4 in C-PCM water, in PySCF, 5 runs (3 to 14 atoms): 5 to 374 s each on 4 vCPUs (AMD EPYC).", "def2-TZVPD single points in PySCF, in four functionals in SMD water, and in ωB97M-V also in C-PCM and a vacuum, 11 runs (1 to 17 atoms): 8 to 407 s each on 4 vCPUs (AMD EPYC, Intel Xeon).", "vibrations by B3LYP-D4 in C-PCM water, in PySCF, 2 runs (15 to 17 atoms): 165 to 226 s each on 16 vCPUs (AMD EPYC).", "a search of outer waters by a learned potential (OrbMol-v2, with a cheap continuum), 6 runs (37 to 53 atoms): 407 to 983 s each on 32 vCPUs (AMD EPYC, Intel Xeon).", "relaxation with outer waters by B3LYP-D4 in C-PCM water, in PySCF, 6 runs (37 to 53 atoms): 219 to 625 s each on 16 vCPUs (AMD EPYC).", "vibrations with outer waters by B3LYP-D4 in C-PCM water, in PySCF, 7 runs (37 to 53 atoms): 590 to 2,832 s each on 32 vCPUs (AMD EPYC, Intel Xeon).", "def2-TZVPD single points in PySCF, in three functionals in SMD water, 3 runs (48 to 53 atoms): 718 to 922 s each on 16 vCPUs (AMD EPYC).", "single point by B3LYP-D4 in C-PCM water, in PySCF (1 atoms): 10 s on 4 vCPUs (AMD EPYC).", "def2-TZVPD single points in PySCF, in three functionals in SMD water, 3 runs (37 atoms): 510 to 528 s each on 8 vCPUs (AMD EPYC)."]}